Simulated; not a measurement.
{"formula": "BiNb3(PO4)6", "space_group": "R3", "property": "electronic permittivity and Born charges", "method": {"name": "HSE06 perturbation theory, with the ions held, on the structure from r²SCAN", "program": "dft", "known_error": "In our tests of HSE06 on 19 crystals without moments, the electronic permittivity was typically 2% from the measured one, and at worst 35% too low."}, "notes": ["The indices and the reflectance, at normal incidence, hold well below the gap and above the vibrations, and the polarisability is by Clausius and Mossotti's relation. A single permittivity is a mean over directions, and the single index and the reflectance follow from the mean electronic permittivity. The principal indices are listed lowest first, and the birefringence is their spread.", "Tensors have x along a and y in the plane of a and b, and a Born tensor is that of the atom at its site's listed position, with a row for each direction of the field. An element's sites are numbered in the structure's order.", "The structure's stability wasn't tested in HSE06.", "The values leave out spin–orbit coupling."], "structure": {"cell": {"a": 8.758, "c": 22.459}, "sites": [["Bi", "3a", 0, 0, -0.0001], ["Nb", "3a", 0, 0, 0.2231], ["Nb", "3a", 0, 0, 0.5047], ["Nb", "3a", 0, 0, 0.7228], ["P", "9b", 0.0457, 0.3791, 0.7817], ["P", "9b", 0.0783, 0.6922, 0.2803], ["O", "9b", 0.0231, 0.2037, 0.4608], ["O", "9b", 0.021, 0.8328, 0.2747], ["O", "9b", 0.0599, 0.2111, 0.7702], ["O", "9b", 0.0666, 0.2326, 0.0628], ["O", "9b", 0.1579, 0.7494, 0.6148], ["O", "9b", 0.1577, 0.4712, 0.8376], ["O", "9b", 0.1907, 0.7202, 0.2248], ["O", "9b", 0.1959, 0.7358, 0.3363]], "relaxed_in": "r²SCAN", "starting_structure": "a guess, made by putting other elements into another crystal's structure, and relaxing or resizing it with learned potentials"}, "values": {"electronic_permittivity": 3.2, "refractive_index": 1.79, "principal_refractive_indices": [1.767, 1.799, 1.799], "birefringence": 0.032, "reflectance_below_the_gap": 0.08, "electronic_polarisability_Å3_per_formula_unit": 50.2, "electronic_permittivity_tensor": [[3.24, 0, 0], [0, 3.24, 0], [0, 0, 3.12]], "born_charges_e": [{"site": "Bi", "mean": 4.85, "tensor": [[5.0, -0.3, 0], [0.3, 5.0, 0], [0, 0, 4.56]]}, {"site": "Nb1", "mean": 7.1, "tensor": [[7.27, -0.19, 0], [0.19, 7.27, 0], [0, 0, 6.78]]}, {"site": "Nb2", "mean": 6.96, "tensor": [[7.04, -0.93, 0], [0.93, 7.04, 0], [0, 0, 6.8]]}, {"site": "Nb3", "mean": 7.0, "tensor": [[6.89, -0.73, 0], [0.73, 6.89, 0], [0, 0, 7.21]]}, {"site": "P1", "mean": 4.82, "tensor": [[4.85, 0.7, -0.34], [-0.41, 5.17, 0.88], [-1.24, 0.8, 4.44]]}, {"site": "P2", "mean": 4.67, "tensor": [[5.26, 0.12, 0.22], [-1.09, 4.2, -0.21], [0.78, -1.32, 4.55]]}, {"site": "O1", "mean": -2.44, "tensor": [[-2.31, 1.54, -0.71], [1.57, -3.25, 1.15], [-0.98, 1.63, -1.77]]}, {"site": "O2", "mean": -2.45, "tensor": [[-2.68, 1.79, -1.05], [1.67, -2.87, 1.13], [-1.03, 1.34, -1.8]]}, {"site": "O3", "mean": -2.48, "tensor": [[-1.56, 1.13, 0.55], [1.18, -3.99, -1.44], [0.82, -1.82, -1.9]]}, {"site": "O4", "mean": -1.96, "tensor": [[-1.51, 0.4, 0.5], [0.67, -2.01, -1.11], [0.52, -0.97, -2.35]]}, {"site": "O5", "mean": -1.96, "tensor": [[-3.33, 0.18, -0.68], [0.48, -1.18, 0.1], [-1.18, -0.04, -1.37]]}, {"site": "O6", "mean": -2.3, "tensor": [[-1.63, -1.0, -0.92], [-0.86, -2.65, -1.71], [-0.69, -1.47, -2.63]]}, {"site": "O7", "mean": -2.29, "tensor": [[-2.96, 0.26, 1.83], [0.33, -1.15, -0.14], [1.44, 0.05, -2.76]]}, {"site": "O8", "mean": -2.24, "tensor": [[-2.75, 0.18, -1.67], [0.32, -1.11, 0.24], [-1.7, 0.25, -2.86]]}]}, "ground_state": {"method": "r²SCAN", "program": "dft", "energy_above_hull_meV_per_atom": 0, "magnetic_order": "none"}, "notes_on_the_results": {"notes": ["The remaining notes are on the crystal's structure and ground state.", "Without spin–orbit coupling, a wide gap in r²SCAN of an oxide of Bi is typically within about 10% of the measured edge of absorption."]}, "run_times": {"this_property": ["HSE06 single point (34 atoms, 2×2×2 k-mesh): 16 s on 16 vCPUs (AMD EPYC).", "HSE06 DFPT permittivity and Born charges with their ground state (34 atoms, 2×2×2 k-mesh, further k-points of its own for the field's response): 2.3 min on 16 vCPUs (Intel Xeon).", "Together these used 41 vCPU-minutes."]}}